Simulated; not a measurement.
{"formula": "C6H5K2NaO7", "space_group": "P-1", "property": "point defect", "of": {"defect": "O vacancy", "site": ["O", "2i", 0.4071, 0.0912, 0.2023]}, "method": {"name": "DD-RSH-CAM supercell at one k-point, with the atoms held where r²SCAN+rVV10 left them after a search in PBEsol, and corrected for its size", "program": "VASP 6.6.1, with our DFT code for the band gap and the permittivities, and pydefect 0.10.1 for the correction", "known_error": "Seven anion vacancies' levels were 0.2 eV from measured ones on average."}, "notes": ["Only the nearest neighbours are listed, so longer bonds may be left out.", "The remaining notes are on the crystal's structure and ground state.", "The gap in r²SCAN+rVV10 is typically 20 to 30% too narrow, by our tests."], "caution": "Some of these results are doubtful; see the notes after them.", "values": {"host_band_gap_eV": 9.31, "stable_charges": [2, 1, 0], "further_charges_may_be_stable": true, "transition_levels": [{"charges": "+2/+1", "above_valence_band_eV": 1.76, "below_conduction_band_eV": 7.55}, {"charges": "+1/0", "above_valence_band_eV": 2.5, "below_conduction_band_eV": 6.81}]}, "structure": {"cell": {"a": 5.444, "b": 7.608, "c": 11.073, "alpha": 82.37, "beta": 88.73, "gamma": 83.83}, "sites": [["K", "2i", 0.2363, 0.4572, 0.1369], ["K", "2i", 0.2511, 0.635, 0.4129], ["Na", "2i", 0.2481, 0.1289, 0.4038], ["H", "2i", 0.0084, 0.8225, 0.8172], ["H", "2i", 0.0419, 0.1187, 0.8671], ["H", "2i", 0.2643, 0.0016, 0.9697], ["H", "2i", 0.2761, 0.7025, 0.8853], ["H", "2i", 0.3482, -0.0253, 0.192], ["C", "2i", 0.2041, 0.7845, 0.8023], ["C", "2i", 0.2392, 0.0775, 0.8785], ["C", "2i", 0.2374, 0.6733, 0.6962], ["C", "2i", 0.2709, 0.0563, 0.656], ["C", "2i", 0.3333, 0.9546, 0.7839], ["C", "2i", 0.3759, 0.2429, 0.8767], ["O", "2i", 0.0493, 0.0673, 0.6227], ["O", "2i", 0.0462, 0.6206, 0.6553], ["O", "2i", 0.2623, 0.3783, 0.9138], ["O", "2i", 0.3999, 0.7667, 0.1588], ["O", "2i", 0.4071, 0.0912, 0.2023], ["O", "2i", 0.4415, 0.1222, 0.5933], ["O", "2i", 0.452, 0.6426, 0.654]], "relaxed_in": "r²SCAN+rVV10", "starting_structure": "a measured one from the Crystallography Open Database"}, "ground_state": {"method": "r²SCAN+rVV10", "program": "our DFT code", "energy_above_hull_meV_per_atom": 104, "magnetic_order": "none"}, "notes_on_the_results": {"notes": ["Charges from +2 to −2 were calculated, in a supercell of 126 atoms whose images lie 9.8 Å apart. There, at one mean-value k-point, away from Γ, VASP relaxed ten defect structures with PBEsol, and then, with r²SCAN+rVV10, the best at each charge that the defect held. A relaxation stops, often at its first step in the second functional, once it is predicted to gain under 4 meV more in the first or 8 meV in the second, and that gain is counted. One that runs out of steps may have up to 50 meV left. The size correction (after Kumagai and Oba) uses a static permittivity of 4.3 to 5.7 by axis. Of three sites it is on the one that is lowest at a charge of 0, by 2.63 and 2.98 eV in PBEsol. Its other charges were started only there, and on another site its levels may differ. Of the seven sites that O has, only three were calculated.", "VASP then ran DD-RSH-CAM on three of the defect's structures and on the perfect cell, with the atoms held. Those are the states that were stable in r²SCAN or might become so, and the hybrid hasn't tested any other charge. The valence-band top is the perfect cell's highest level, moved by r²SCAN's step from its k-point to the true top, and the gap of 9.3 eV is DD-RSH-CAM's by our DFT code. DD-RSH-CAM's share of exact exchange falls from 100% at short range to 42% at long range, which is the inverse of the crystal's electronic permittivity, and is half way between at 0.3 Å.", "As the Fermi level rises through the gap, the defect's charge seems to go from +2 to +1, then 0. (+2/+1) lies 1.76 eV above the valence-band top and 7.55 eV below the conduction-band bottom. (+1/0) lies 2.50 eV above the valence-band top and 6.81 eV below the conduction-band bottom. No negative state was found to be stable in the gap.", "Counting from the valence-band top, the study from r²SCAN+rVV10's energies, in HSE06's gap of 6.2 eV, has (+2/+1) at 0.19 eV; (+1/0) at 0.56 eV. That puts (+2/+1) 6.05 eV and (+1/0) 5.68 eV below HSE06's conduction-band bottom.", "At a charge of 0, one H atom nearby moves 1.0 Å, into the empty site, and then has 1 C at 1.10 Å. At a charge of +1, with one unpaired electron and 62% of the atoms' spin on one C, one H atom nearby moves 1.4 Å away from the site, and then has 2 O at 1.20 Å. At a charge of +2, one H atom nearby moves 1.1 Å away from the site, and then has 1 O at 1.04 Å, while one other H atom moves 0.6 Å.", "At a charge of +2, DD-RSH-CAM leaves a force of 1.9 eV/Å, net of any in the perfect cell, on an atom, so that state might gain up to some tenths of an eV by relaxing.", "The study in r²SCAN has these doubts, which the hybrid hasn't tested. A separate search, for the crystal's doping limits, found this defect lower, with a formation energy at the valence-band top of −1.70 eV at a charge of +2, though perhaps on another site. So a stable charge or a level may be missing or wrong here.", "In the study in r²SCAN, the last hole at a charge of +2 and +1 is bound hardly more deeply, if at all, than one that traps itself in the perfect crystal, which gains 1.06 eV with its self-interaction avoided. So it may belong or pass to the host, and those charges may not be stable. In our tests on nine oxides of Zn, Cd or main-group metals, DD-RSH-CAM's gap was always wider than the measured one, by 0.7 eV on average. So this gap may be too wide, and levels may lie nearer one edge or both than is given."]}, "run_times": {"this_property": ["Our DFT code, r²SCAN DFPT permittivity and Born charges with their ground state (42 atoms, 24 k-points, further k-points of its own for the field's response): 25 s on 16 vCPUs (Intel Xeon).", "Our DFT code, RPA@r²SCAN dielectric matrix at one q-point with its ground state (42 atoms, 2 k-points, 1,885 empty bands, 150 eV screening cutoff): 2.2 min on 16 vCPUs (Intel Xeon).", "Our DFT code, DD-RSH-CAM single point (42 atoms, 18 k-points): 5.6 min on 16 vCPUs (Intel Xeon).", "Our DFT code, DD-RSH-CAM's screened stand-in single point with band energies (42 atoms, 18 k-points, bands at 4 k-points): 7.4 min on 16 vCPUs (Intel Xeon).", "Our DFT code, r²SCAN single point, 2 runs (42 atoms): 9 s (24 k-points) and 18 s (100 k-points) on 16 vCPUs (AMD EPYC).", "Our DFT code, r²SCAN single point with band energies, 2 runs (42 atoms, 24 k-points): 18 s (bands at 67 k-points) and 22 s (bands at 110 k-points) on 16 vCPUs (AMD EPYC).", "Our DFT code, HSE06 single point with band energies (42 atoms, 18 k-points, bands at 4 k-points): 4.5 min on 16 vCPUs (Intel Xeon).", "Our DFT code, r²SCAN single point with band energies (42 atoms, 50 k-points, bands at 4 k-points): 30 s on 16 vCPUs (Intel Xeon).", "Our DFT code, r²SCAN DFPT Γ-point phonons, permittivity and Born charges with their ground state (42 atoms, 24 k-points, further k-points of its own for the field's response): 4.9 min on 16 vCPUs (Intel Xeon).", "pydefect, finite-size charge corrections, 11 runs: 2 to 4 s each on 4 vCPUs (AMD EPYC), summing to 31 s.", "Its runs, timed or not, include those on the perfect crystal, and the semilocal search for the defect's structures."]}}